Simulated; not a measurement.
{"formula": "Rb3La2NdO6", "space_group": "C2/m", "property": "band gap", "method": {"name": "HSE06, without phonons or spin–orbit coupling", "program": "our DFT code", "known_error": "In our tests on crystals other than halides to which it gave 4 to 6 eV, HSE06 missed 14 measured band gaps by 0.4 eV on average, nearly always too narrow, and 28 edges of absorption by as much, either way."}, "notes": ["HSE06's band edges were sought on its k-mesh, at points where the ground state's bands lie at or near their edges, and where its own levels pointed to a narrower gap. So a place that symmetry doesn't fix is usually taken from those bands, and is only rough.", "Real 4f levels can lie within the gap, and absorb light below it.", "Coordinates of k are in the reciprocal axes of the conventional cell.", "The remaining notes are on the crystal's structure and ground state.", "Nd is calculated as trivalent, with its 4f electrons held in the core, so their moment and levels are left out. Its PAW file is pslibrary's, regenerated with an added f projector that was set by agreement with VASP."], "values": {"band_gap_eV": 4.84, "gap_type": "indirect, but nearly direct", "valence_top_at": "near k = (0.06, 0, 0.24)", "conduction_bottom_at": "zone-boundary point k = (0, 1, 0)", "least_direct_gap_eV": 4.86, "least_direct_gap_at": "zone-boundary point k = (0.5, 0.5, −0.5)"}, "structure": {"cell": {"a": 6.419, "b": 11.119, "c": 6.886, "beta": 108.1}, "sites": [["Rb", "2a", 0, 0, 0], ["Rb", "4g", 0, 0.3338, 0], ["La", "4h", 0, 0.1667, 0.5], ["Nd", "2d", 0, 0.5, 0.5], ["O", "4i", 0.2319, 0, 0.6826], ["O", "8j", 0.2253, 0.3355, 0.6826]], "relaxed_in": "r²SCAN", "starting_structure": "a calculated one from the Alexandria database"}, "ground_state": {"method": "r²SCAN", "program": "our DFT code", "energy_above_hull_meV_per_atom": 0, "band_gap_eV": 3.86, "magnetic_order_without_4f_moments": "none"}, "run_times": {"this_property": ["Our DFT code, HSE06 single point with band energies (12 atoms, 3×3×3 k-mesh, bands at 6 k-points): 90 s on 16 vCPUs (Intel Xeon)."]}}